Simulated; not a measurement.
{"formula": "InSb", "space_group": "F-43m", "property": "point defect", "of": {"defect": "Sb vacancy"}, "method": {"name": "HSE06 supercell at one k-point, with the atoms relaxed from where r²SCAN+rVV10 left them after a search in PBEsol, and corrected for its size, with r²SCAN+rVV10's changes of energy in a larger supercell of 128 atoms", "program": "VASP 6.6.1, with our DFT code for the band gap and the permittivities, and pydefect 0.10.1 for the correction", "known_error": "Seven anion vacancies' levels were 0.5 eV from measured ones on average; those tests had no larger supercell and no relaxation in the hybrid."}, "notes": ["Charges from +3 to −3 were calculated, in a supercell of 54 atoms whose images lie 13.8 Å apart. There, at one mean-value k-point, away from Γ, VASP relaxed 19 defect structures with PBEsol, and then, with r²SCAN+rVV10, the best at each charge that the defect held. A relaxation stops, often at its first step in the second functional, once it is predicted to gain under 4 meV more in the first or 8 meV in the second, and that gain is counted. One that runs out of steps may have up to 50 meV left. The size correction (after Kumagai and Oba) uses a static permittivity of 16.0, from our DFT code's perturbation theory with r²SCAN. That functional gives this crystal a direct gap of only 0.12 eV, so the permittivity is a rough one, from a coarse k-mesh that avoids the points of high symmetry.", "The remaining notes are on the crystal's structure and ground state.", "With spin–orbit coupling a gap in r²SCAN+rVV10 is usually too narrow, so it needn't be nearer the real one than the gap without."], "caution": "Some of these results are doubtful; see the notes after them.", "structure": {"cell": {"a": 6.521}, "sites": [["In", "4a", 0, 0, 0], ["Sb", "4c", 0.25, 0.25, 0.25]], "relaxed_in": "r²SCAN+rVV10", "starting_structure": "a measured one from the Crystallography Open Database"}, "values": {"host_band_gap_eV": 0.36, "stable_charges": [1, 0], "further_charges_may_be_stable": true, "transition_levels": [{"charges": "+1/0", "above_valence_band_eV": null, "below_conduction_band_eV": null}]}, "ground_state": {"method": "r²SCAN+rVV10", "program": "our DFT code", "energy_above_hull_meV_per_atom": 0, "magnetic_order": "none"}, "notes_on_the_results": {"notes": ["VASP then relaxed the perfect cell and six of the defect's structures in HSE06, on the same lattice but without dispersion forces. The perfect cell's atoms hardly moved. The valence-band top is the perfect cell's highest level, moved by r²SCAN's step from its k-point to the true top, and the gap of 0.4 eV is HSE06's by our DFT code. Spin–orbit coupling is left out, and may narrow that gap by up to a few tenths of an eV.", "With r²SCAN+rVV10, VASP also relaxed the states that are stable or nearly so in a larger supercell, of 128 atoms whose images lie 18.4 Å apart, and corrected them likewise. That changed their energies by +0.01 eV at +1, +0.01 eV at 0, +0.34 eV at −1 and +0.02 eV at −2. HSE06 wasn't run in that cell, and its energies at those charges are given the same changes.", "As the Fermi level rises through the gap, the defect's charge goes from +1 to 0. (+1/0) isn't settled: at a charge of 0, not every starting structure settled in the search for a distortion that traps its electron. It isn't known whether the defect can turn negative.", "Counting from the valence-band top, the study from r²SCAN+rVV10's energies, in the same gap, has (+1/0) not settled.", "At a charge of +1, its 4 nearest In (at first 2.82 Å away) move by up to 0.6 Å outwards and 0.5 Å inwards.", "At a charge of −1 it can rearrange, but the best such structure that was found misses being stable by 0.57 eV where it comes nearest: its 4 nearest In (at first 2.82 Å away) move by up to 0.3 Å outwards and 0.9 Å inwards.", "The defect's own relaxation in HSE06 gained 0.02 eV at +1, 0.35 eV at 0, 0.03 eV at −1, 0.06 eV at −2 and 0.03 eV at −3.", "These further numbers aren't settled. By HSE06's own states, at +1, 0, −1, −2 and −3, (+1/0) lies 0.15 eV inside the conduction band.", "The remaining notes are on the crystal's structure and ground state.", "In r²SCAN+rVV10, a gap as narrow as this crystal's is often half the real one, or less."]}, "run_times": {"this_property": ["Our DFT code, r²SCAN single point, 2 runs (2 atoms): 3 s (8×8×8 k-mesh) and 7 s (5×5×5 k-mesh) on 4 vCPUs (Intel Xeon).", "Our DFT code, r²SCAN single point with band energies, 4 runs (2 atoms, 7×7×7 k-mesh): from 4 s (bands at 4 k-points) to 12 s (bands at 2 k-points) on 4 vCPUs (Intel Xeon), summing to 30 s.", "Our DFT code, HSE06 single point (2 atoms, 6×6×6 k-mesh): 5 s on 16 vCPUs (Intel Xeon).", "Our DFT code, HSE06 single point with band energies, 3 runs (2 atoms, 6×6×6 k-mesh, bands at 2 k-points): 9 to 46 s each on 16 vCPUs (Intel Xeon), summing to 65 s.", "Our DFT code, r²SCAN DFPT permittivity and Born charges with their ground state (2 atoms, 5×5×5 k-mesh): 37 s on 4 vCPUs (Intel Xeon).", "Our DFT code, r²SCAN DFPT Γ-point phonons with their ground state (2 atoms, 5×5×5 k-mesh): 40 s on 4 vCPUs (Intel Xeon).", "pydefect, finite-size charge corrections, 27 runs: 2 s each on 4 vCPUs (AMD EPYC), summing to 54 s.", "Its runs, timed or not, include those on the perfect crystal, and the semilocal search for the defect's structures."]}}